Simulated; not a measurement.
{"material": "PtSn₄ on 3C-SiC(001)", "family": "contacts to silicon carbide", "design": {"semiconductor": "3C-SiC", "face": "(001)", "contact": "PtSn4"}, "name": "PtSn₄ on 3C-SiC(001)", "semiconductor": "3C-SiC", "semiconductor_face": "(001)", "contact": "PtSn4", "contact_structure": "relaxed from COD 1522862", "contact_space_group": "Ccce", "spin": "none, so any magnetic order is left out", "terminating_element": null, "segregated_element": null, "method": "Periodic cells of alternating semiconductor and contact, each with two interfaces and its own orientation of the contact, which takes the strain. The learned potential PET-MAD chose each cell's endings and arrangement. Our DFT code then relaxed all but the semiconductor's middle in r²SCAN (PAW, 480 eV). That build's own runs of the bulk crystals set its energies and levels against tables of the crystals' lattices, energies of formation and HSE06 band edges. Those tables and the comparison with measurements were made beforehand, with older builds of our DFT code. The potential searched cell 2 twice, on slabs with 6 and with 12 Å of the contact, and the first structure was kept unless the second was over 0.02 J/m² lower by that potential. A barrier joins r²SCAN's Fermi level to the bulk's HSE06 band edges through the electrostatic potential in that middle, with spin–orbit coupling in the valence edge. It and the interface energy are means of the cell's two interfaces. The interface energy is against the bulk semiconductor and the strained contact, whose strain energy is the learned potential's, at the chemical potentials given, which are in the middle of any range that is left free, and against the pure element for any added atoms. That with no reservoir has each cell at the potentials that favour it least, of those that the two crystals allow. A relaxation has settled once its forces are under 0.12 eV/Å and the next step promises under 0.03 eV, or once they are under 0.35 eV/Å and two steps have gained under 0.03 eV.", "check_against_measurements": {"summary": "This method failed its comparison with measurements on such contacts. Against 8 published barriers of cleanly laid or reacted contacts on bare 6H-SiC, it was 0.39 eV off (root mean square), and 0.18 eV too high on average. Seven more, on oxygen-covered 3C-SiC, were 0.71 eV too low. Over all 15, the difference between two contacts was 0.51 eV off, which is worse than the 0.41 eV of predicting none, and had the right sign in only 12 of 23 pairs that differ by 0.2 eV or more. Most compounds, and interface energies, are unchecked. The calculated gaps are 0.11 to 0.14 eV under the measured ones in Hara's thesis (Kyoto University). So these values are this method's, and aren't known to be a real contact's.", "properties": {}}, "notes": ["every interface is clean and at 0 K; the search lets the outer 3 to 4 Å of each crystal mix, which for a reactive metal can take up most or all of the contact, as that may be only 11 Å thick", "the search is short and can miss the lowest arrangement, and the barriers have no image lowering or band bending", "the k-mesh is shifted to leave out the zone's centre, so states at a band's very edge aren't sampled; a negative barrier means that the Fermi level lies in the band, and its size is rough", "VASP supplied the band edges' small steps from the k-mesh to the true extrema, and the spin–orbit shift"], "electron_barrier_eV": 0.56, "hole_barrier_eV": 1.66, "hse06_band_gap_eV": 2.22, "interface_energy_J_per_m2": 1.19, "interface_energy_with_no_reservoir_J_per_m2": 1.98, "values_are": "means over the cells", "cells_without_a_result": 0, "barrier_standard_error_eV": 0.14, "barrier_standard_error_is": "from the 0.27 eV by which such a contact's cells usually scatter", "chemical_potentials_against_the_elements_eV": {"Si": -0.36, "C": -0.36, "Pt": -0.8, "Sn": -0.2}, "cells": [{"contact_face": "(111)", "contact_strains_percent": [5.6, -4.6], "area_angstrom2": 56.9, "formula": "C54Pt9Si60Sn26", "electron_barrier_eV": 0.34, "hole_barrier_eV": 1.89, "interface_energy_J_per_m2": 1.17, "rough_electron_barriers_at_the_semiconductors_upper_and_lower_faces_from_the_field_in_its_middle_eV": [0.39, 0.28], "k_mesh": [4, 4, 1], "largest_force_eV_per_angstrom": 0.105, "relaxation_settled": true, "thickest_mixed_layer_angstrom": 0.0, "contact_atoms": 35, "contact_atoms_over_3.6_angstrom_from_the_semiconductors": 24, "structure_from_the_learned_potential": {"lattice_angstrom": [[3.079, 6.157, 0.0], [-6.157, 6.157, 0.0], [0.791, -2.297, 36.167]], "species": ["Sn", "Sn", "Sn", "Sn", "Sn", "Sn", "Sn", "Pt", "Pt", "Sn", "Si", "Si", "Si", "Si", "Si", "Si", "C", "C", "C", "C", "C", "C", "Si", "Si", "Si", "Si", "Si", "Si", "C", "C", "C", "C", "C", "C", "Si", "Si", "Si", "Si", "Si", "Si", "C", "C", "C", "C", "C", "C", "Si", "Si", "Si", "Si", "Si", "Si", "C", "C", "C", "C", "C", "C", "Si", "Si", "Si", "Si", "Si", "Si", "C", "C", "C", "C", "C", "C", "Si", "Si", "Si", "Si", "Si", "Si", "C", "C", "C", "C", "C", "C", "Si", "Si", "Si", "Si", "Si", "Si", "C", "C", "C", "C", "C", "C", "Si", "Si", "Si", "Si", "Si", "Si", "C", "C", "C", "C", "C", "C", "Si", "Si", "Si", "Si", "Si", "Si", "C", "C", "C", "C", "C", "C", "Si", "Si", "Si", "Si", "Si", "Si", "Pt", "Pt", "Pt", "Sn", "Sn", "Sn", "Sn", "Sn", "Sn", "Sn", "Sn", "Sn", "Pt", "Pt", "Sn", "Sn", "Sn", "Sn", "Sn", "Sn", "Sn", "Sn", "Pt", "Pt", "Sn"], "cartesian_positions_angstrom": [[-0.562, 7.122, -15.19], [-0.009, 2.491, -14.869], [-2.289, 4.608, -14.782], [-2.221, 9.732, -13.869], [2.13, 5.839, -13.791], [-3.416, 7.212, -12.706], [0.047, 8.03, -12.37], [0.091, 1.654, -12.226], [-3.33, 4.559, -12.219], [0.232, 4.346, -12.209], [-1.72, 4.627, -10.442], [-1.769, 7.691, -10.361], [-1.75, 10.778, -10.351], [-1.341, 1.541, -10.334], [1.948, 4.616, -10.292], [-4.615, 7.724, -10.288], [-1.571, 6.141, -9.312], [-1.542, 3.104, -9.301], [1.572, 6.171, -9.267], [-1.569, 9.22, -9.258], [-4.629, 6.162, -9.238], [-4.587, 9.257, -9.218], [-0.004, 6.158, -8.224], [-0.009, 9.223, -8.2], [0.003, 3.114, -8.183], [-3.089, 6.145, -8.167], [-6.147, 6.18, -8.135], [-3.071, 9.225, -8.123], [-0.002, 7.688, -7.112], [-0.005, 4.642, -7.1], [-3.081, 4.601, -7.094], [-0.003, 1.571, -7.079], [-3.074, 7.678, -7.065], [-3.076, 10.784, -7.063], [-1.541, 4.618, -5.997], [1.532, 7.702, -5.997], [-1.531, 7.687, -5.99], [1.534, 4.627, -5.989], [-4.613, 4.616, -5.983], [-4.619, 7.702, -5.983], [-1.542, 3.081, -4.906], [-1.538, 6.152, -4.902], [-1.537, 9.23, -4.903], [-4.618, 6.159, -4.9], [1.538, 3.085, -4.901], [1.537, 6.164, -4.904], [3.079, 6.157, -3.81], [0.0, 3.079, -3.81], [0.0, 6.157, -3.81], [0.0, 9.236, -3.81], [-3.079, 6.157, -3.81], [-3.079, 9.236, -3.81], [0.0, 1.539, -2.721], [0.0, 4.618, -2.721], [0.0, 7.696, -2.721], [-3.079, 4.618, -2.721], [-3.079, 7.696, -2.721], [-3.079, 10.775, -2.721], [-1.539, 10.775, -1.633], [-4.618, 7.696, -1.633], [1.539, 4.618, -1.633], [1.539, 7.696, -1.633], [-1.539, 4.618, -1.633], [-1.539, 7.696, -1.633], [-4.618, 6.157, -0.544], [1.539, 3.079, -0.544], [1.539, 6.157, -0.544], [-1.539, 3.079, -0.544], [-1.539, 6.157, -0.544], [-1.539, 9.236, -0.544], [0.0, 9.236, 0.544], [-3.079, 6.157, 0.544], [-3.079, 9.236, 0.544], [3.079, 6.157, 0.544], [0.0, 3.079, 0.544], [0.0, 6.157, 0.544], [-3.079, 4.618, 1.633], [-3.079, 7.696, 1.633], [-3.079, 10.775, 1.633], [0.0, 1.539, 1.633], [0.0, 4.618, 1.633], [0.0, 7.696, 1.633], [1.539, 7.696, 2.721], [-1.539, 4.618, 2.721], [-1.539, 7.696, 2.721], [-1.539, 10.775, 2.721], [-4.618, 7.696, 2.721], [1.539, 4.618, 2.721], [-1.539, 3.079, 3.81], [-1.539, 6.157, 3.81], [-1.539, 9.236, 3.81], [-4.618, 6.157, 3.81], [1.539, 3.079, 3.81], [1.539, 6.157, 3.81], [3.079, 6.155, 4.898], [0.002, 3.081, 4.899], [0.001, 6.151, 4.898], [0.001, 9.234, 4.897], [-3.079, 6.151, 4.897], [-3.081, 9.239, 4.896], [-3.081, 7.697, 5.978], [0.0, 7.691, 5.98], [-0.001, 1.539, 5.984], [-3.086, 10.775, 6.004], [-3.078, 4.613, 6.003], [0.006, 4.615, 6.008], [-4.615, 7.705, 7.058], [-1.542, 7.685, 7.056], [1.536, 7.695, 7.069], [-1.546, 10.76, 7.088], [-1.533, 4.6, 7.099], [1.542, 4.636, 7.115], [-4.636, 6.168, 8.154], [-1.534, 6.164, 8.154], [-1.525, 9.205, 8.169], [-1.54, 3.047, 8.18], [-4.614, 9.231, 8.18], [1.528, 6.184, 8.209], [-3.078, 6.074, 9.183], [-3.06, 9.125, 9.232], [-0.003, 0.233, 9.25], [0.005, 3.066, 9.28], [0.004, 9.014, 9.313], [-0.024, 6.345, 9.341], [-0.254, 4.624, 10.982], [-3.091, 4.606, 11.039], [0.188, 1.62, 11.23], [-2.674, 10.883, 11.236], [-3.279, 7.5, 11.428], [-2.108, 2.466, 12.304], [-0.832, 6.418, 12.864], [1.34, 3.733, 12.883], [-3.638, 4.908, 13.822], [0.244, 0.786, 13.926], [-2.27, 8.646, 14.593], [-1.408, 3.294, 15.3], [1.326, 2.924, 15.473], [-1.632, 6.095, 15.49], [1.127, 5.71, 15.594], [-4.047, 6.735, 16.711], [-0.419, 8.165, 17.088], [-2.628, 10.407, 17.136], [0.526, 3.048, 18.12], [-1.603, 5.174, 18.114], [1.971, 6.649, 18.624], [-3.242, 7.598, 19.616], [-0.49, 7.196, 19.702], [-3.536, 10.342, 19.717], [-3.794, 3.854, 19.8]]}, "structure_relaxed_in_r2scan": {"lattice_angstrom": [[3.079, 6.157, 0.0], [-6.157, 6.157, 0.0], [0.765, -2.305, 36.176]], "species": ["Sn", "Sn", "Sn", "Sn", "Sn", "Sn", "Sn", "Pt", "Pt", "Sn", "Si", "Si", "Si", "Si", "Si", "Si", "C", "C", "C", "C", "C", "C", "Si", "Si", "Si", "Si", "Si", "Si", "C", "C", "C", "C", "C", "C", "Si", "Si", "Si", "Si", "Si", "Si", "C", "C", "C", "C", "C", "C", "Si", "Si", "Si", "Si", "Si", "Si", "C", "C", "C", "C", "C", "C", "Si", "Si", "Si", "Si", "Si", "Si", "C", "C", "C", "C", "C", "C", "Si", "Si", "Si", "Si", "Si", "Si", "C", "C", "C", "C", "C", "C", "Si", "Si", "Si", "Si", "Si", "Si", "C", "C", "C", "C", "C", "C", "Si", "Si", "Si", "Si", "Si", "Si", "C", "C", "C", "C", "C", "C", "Si", "Si", "Si", "Si", "Si", "Si", "C", "C", "C", "C", "C", "C", "Si", "Si", "Si", "Si", "Si", "Si", "Pt", "Pt", "Pt", "Sn", "Sn", "Sn", "Sn", "Sn", "Sn", "Sn", "Sn", "Sn", "Pt", "Pt", "Sn", "Sn", "Sn", "Sn", "Sn", "Sn", "Sn", "Sn", "Pt", "Pt", "Sn"], "cartesian_positions_angstrom": [[-0.531, 7.142, -15.155], [-0.015, 2.488, -14.87], [-2.322, 4.637, -14.833], [-2.206, 9.718, -13.781], [2.131, 5.798, -13.744], [-3.42, 7.206, -12.675], [0.033, 7.993, -12.301], [0.104, 1.652, -12.234], [-3.265, 4.555, -12.188], [0.15, 4.356, -12.232], [-1.722, 4.63, -10.38], [-1.784, 7.683, -10.353], [-1.726, 10.771, -10.355], [-1.341, 1.558, -10.341], [1.918, 4.615, -10.314], [-4.624, 7.706, -10.292], [-1.572, 6.147, -9.286], [-1.533, 3.1, -9.281], [1.575, 6.172, -9.276], [-1.568, 9.218, -9.259], [-4.626, 6.152, -9.233], [-4.59, 9.252, -9.225], [0.002, 6.159, -8.219], [-0.011, 9.219, -8.196], [0.008, 3.116, -8.177], [-3.093, 6.142, -8.157], [-6.149, 6.175, -8.139], [-3.073, 9.223, -8.128], [0.001, 7.688, -7.102], [0.001, 4.64, -7.089], [-3.083, 4.6, -7.084], [0.001, 1.565, -7.077], [-3.076, 7.681, -7.059], [-3.078, 10.78, -7.061], [-1.54, 4.618, -5.997], [1.536, 7.701, -5.997], [-1.532, 7.688, -5.99], [1.536, 4.627, -5.986], [-4.615, 4.615, -5.982], [-4.62, 7.701, -5.982], [-1.541, 3.08, -4.903], [-1.538, 6.153, -4.899], [-1.536, 9.23, -4.899], [-4.618, 6.158, -4.897], [1.538, 3.084, -4.897], [1.538, 6.164, -4.899], [3.079, 6.157, -3.81], [0.0, 3.079, -3.81], [0.0, 6.157, -3.81], [0.0, 9.236, -3.81], [-3.079, 6.157, -3.81], [-3.079, 9.236, -3.81], [0.0, 1.539, -2.721], [0.0, 4.618, -2.721], [0.0, 7.696, -2.721], [-3.079, 4.618, -2.721], [-3.079, 7.696, -2.721], [-3.079, 10.775, -2.721], [-1.539, 10.775, -1.633], [-4.618, 7.696, -1.633], [1.539, 4.618, -1.633], [1.539, 7.696, -1.633], [-1.539, 4.618, -1.633], [-1.539, 7.696, -1.633], [-4.618, 6.157, -0.544], [1.539, 3.079, -0.544], [1.539, 6.157, -0.544], [-1.539, 3.079, -0.544], [-1.539, 6.157, -0.544], [-1.539, 9.236, -0.544], [0.0, 9.236, 0.544], [-3.079, 6.157, 0.544], [-3.079, 9.236, 0.544], [3.079, 6.157, 0.544], [0.0, 3.079, 0.544], [0.0, 6.157, 0.544], [-3.079, 4.618, 1.633], [-3.079, 7.696, 1.633], [-3.079, 10.775, 1.633], [0.0, 1.539, 1.633], [0.0, 4.618, 1.633], [0.0, 7.696, 1.633], [1.539, 7.696, 2.721], [-1.539, 4.618, 2.721], [-1.539, 7.696, 2.721], [-1.539, 10.775, 2.721], [-4.618, 7.696, 2.721], [1.539, 4.618, 2.721], [-1.539, 3.079, 3.81], [-1.539, 6.157, 3.81], [-1.539, 9.236, 3.81], [-4.618, 6.157, 3.81], [1.539, 3.079, 3.81], [1.539, 6.157, 3.81], [3.08, 6.154, 4.899], [0.002, 3.082, 4.9], [0.0, 6.152, 4.902], [0.0, 9.237, 4.9], [-3.079, 6.152, 4.899], [-3.081, 9.241, 4.895], [-3.081, 7.7, 5.971], [-0.001, 7.693, 5.978], [0.004, 1.539, 5.977], [-3.082, 10.774, 5.999], [-3.077, 4.615, 6.001], [0.007, 4.615, 6.005], [-4.612, 7.705, 7.056], [-1.547, 7.688, 7.056], [1.542, 7.701, 7.061], [-1.545, 10.762, 7.087], [-1.532, 4.602, 7.102], [1.545, 4.633, 7.109], [-4.626, 6.17, 8.152], [-1.53, 6.17, 8.151], [-1.532, 9.208, 8.167], [-1.534, 3.048, 8.168], [-4.618, 9.23, 8.178], [1.536, 6.185, 8.187], [-3.071, 6.036, 9.18], [-3.067, 9.166, 9.223], [-0.004, 0.223, 9.225], [-0.004, 3.08, 9.277], [0.008, 9.013, 9.293], [-0.011, 6.361, 9.313], [-0.23, 4.667, 10.971], [-3.102, 4.575, 11.018], [0.182, 1.581, 11.172], [-2.661, 10.912, 11.256], [-3.263, 7.486, 11.416], [-2.046, 2.521, 12.368], [-0.727, 6.445, 12.87], [1.328, 3.761, 12.903], [-3.661, 4.92, 13.809], [0.21, 0.797, 13.915], [-2.316, 8.629, 14.472], [-1.402, 3.321, 15.314], [1.311, 2.91, 15.494], [-1.656, 6.124, 15.506], [1.098, 5.725, 15.568], [-4.056, 6.755, 16.779], [-0.408, 8.163, 17.089], [-2.662, 10.399, 17.099], [0.501, 3.032, 18.172], [-1.624, 5.164, 18.107], [1.933, 6.601, 18.586], [-3.237, 7.565, 19.663], [-0.491, 7.18, 19.748], [-3.54, 10.339, 19.771], [-3.848, 3.848, 19.734]]}}, {"contact_face": "(111)", "contact_strains_percent": [6.7, -5.6], "area_angstrom2": 56.9, "formula": "C60Pt11Si66Sn25", "electron_barrier_eV": 0.5, "hole_barrier_eV": 1.72, "interface_energy_J_per_m2": 1.19, "rough_electron_barriers_at_the_semiconductors_upper_and_lower_faces_from_the_field_in_its_middle_eV": [0.38, 0.62], "k_mesh": [4, 4, 1], "largest_force_eV_per_angstrom": 0.095, "relaxation_settled": true, "thickest_mixed_layer_angstrom": 0.0, "contact_atoms": 36, "contact_atoms_over_3.6_angstrom_from_the_semiconductors": 24, "structure_from_the_learned_potential": {"lattice_angstrom": [[-3.079, 6.157, 0.0], [-6.157, -6.157, 0.0], [2.866, 3.043, 38.803]], "species": ["Sn", "Sn", "Sn", "Sn", "Sn", "Sn", "Sn", "Pt", "Pt", "Pt", "Si", "Si", "Si", "Si", "Si", "Si", "C", "C", "C", "C", "C", "C", "Si", "Si", "Si", "Si", "Si", "Si", "C", "C", "C", "C", "C", "C", "Si", "Si", "Si", "Si", "Si", "Si", "C", "C", "C", "C", "C", "C", "Si", "Si", "Si", "Si", "Si", "Si", "C", "C", "C", "C", "C", "C", "Si", "Si", "Si", "Si", "Si", "Si", "C", "C", "C", "C", "C", "C", "Si", "Si", "Si", "Si", "Si", "Si", "C", "C", "C", "C", "C", "C", "Si", "Si", "Si", "Si", "Si", "Si", "C", "C", "C", "C", "C", "C", "Si", "Si", "Si", "Si", "Si", "Si", "C", "C", "C", "C", "C", "C", "Si", "Si", "Si", "Si", "Si", "Si", "C", "C", "C", "C", "C", "C", "Si", "Si", "Si", "Si", "Si", "Si", "C", "C", "C", "C", "C", "C", "Si", "Si", "Si", "Si", "Si", "Si", "Pt", "Pt", "Pt", "Pt", "Sn", "Sn", "Sn", "Sn", "Sn", "Sn", "Sn", "Sn", "Sn", "Pt", "Pt", "Sn", "Sn", "Sn", "Sn", "Sn", "Sn", "Sn", "Sn", "Pt", "Pt", "Sn"], "cartesian_positions_angstrom": [[-6.266, 1.721, -15.39], [-5.055, -1.383, -14.634], [-2.388, -0.099, -14.32], [-3.919, 3.321, -13.827], [-8.264, -0.454, -13.634], [-6.489, -4.029, -12.676], [-6.093, 1.611, -12.306], [-6.208, -1.415, -12.176], [-2.941, 1.402, -12.144], [-2.998, -1.634, -12.124], [-4.401, 4.607, -10.43], [-4.607, -1.528, -10.418], [-7.91, -1.523, -10.421], [-4.867, -4.586, -10.328], [-4.39, 1.533, -10.291], [-1.513, 1.53, -10.259], [-7.733, 0.01, -9.281], [-4.64, -3.05, -9.274], [-4.591, 3.082, -9.267], [-4.605, -0.013, -9.264], [-7.712, -3.045, -9.251], [-1.519, -0.038, -9.246], [-6.168, 0.009, -8.208], [-6.154, 3.079, -8.204], [-6.171, -3.045, -8.17], [-3.065, -0.024, -8.168], [-3.075, 3.083, -8.145], [-3.081, 6.159, -8.145], [-6.16, 1.543, -7.108], [-6.163, -1.514, -7.086], [-3.079, -1.555, -7.085], [-6.162, -4.598, -7.082], [-3.076, 1.528, -7.081], [-3.077, 4.621, -7.059], [-4.623, 1.536, -5.999], [-4.616, -4.61, -5.998], [-4.62, -1.536, -5.994], [-1.54, 1.542, -5.985], [-4.622, 4.613, -5.983], [-7.694, -1.532, -5.981], [-4.619, 3.073, -4.901], [-1.54, -0.0, -4.899], [-1.538, 3.082, -4.898], [-7.696, 0.009, -4.9], [-4.618, -3.075, -4.904], [-4.619, 0.001, -4.904], [-3.079, -0.0, -3.81], [-3.079, 3.079, -3.81], [-0.0, -0.0, -3.81], [-6.157, -3.079, -3.81], [-6.157, -0.0, -3.81], [-3.079, -3.079, -3.81], [-3.079, 1.539, -2.721], [-3.079, 4.618, -2.721], [-6.157, -4.618, -2.721], [-6.157, -1.539, -2.721], [-6.157, 1.539, -2.721], [-3.079, -1.539, -2.721], [-4.618, 4.618, -1.633], [-1.539, 1.539, -1.633], [-7.696, -1.539, -1.633], [-7.696, 1.539, -1.633], [-4.618, -1.539, -1.633], [-4.618, 1.539, -1.633], [-1.539, -0.0, -0.544], [-1.539, 3.079, -0.544], [-7.696, -0.0, -0.544], [-4.618, -3.079, -0.544], [-4.618, -0.0, -0.544], [-4.618, 3.079, -0.544], [-3.079, 3.079, 0.544], [-3.079, 6.157, 0.544], [-6.157, -3.079, 0.544], [-6.157, -0.0, 0.544], [-3.079, -3.079, 0.544], [-3.079, -0.0, 0.544], [-3.079, 4.618, 1.633], [-6.157, -4.618, 1.633], [-6.157, -1.539, 1.633], [-6.157, 1.539, 1.633], [-3.079, -1.539, 1.633], [-3.079, 1.539, 1.633], [-1.539, 1.539, 2.721], [-7.696, -1.539, 2.721], [-7.696, 1.539, 2.721], [-4.618, -1.539, 2.721], [-4.618, 1.539, 2.721], [-1.539, -1.539, 2.721], [-1.539, 3.079, 3.81], [-7.696, -0.0, 3.81], [-4.618, -3.079, 3.81], [-4.618, -0.0, 3.81], [-4.618, 3.079, 3.81], [-1.539, -0.0, 3.81], [0.0, -0.0, 4.898], [-6.157, -3.08, 4.9], [-6.156, -0.002, 4.898], [-6.156, 3.076, 4.898], [-3.078, -0.002, 4.897], [-3.078, 3.077, 4.899], [-3.08, 1.535, 5.989], [-3.079, 4.619, 5.99], [-3.078, -1.541, 5.99], [-6.156, 1.537, 5.991], [-6.155, -1.54, 5.991], [-6.157, -4.62, 5.994], [-7.696, -1.541, 7.076], [-1.544, 1.532, 7.078], [-1.538, -1.541, 7.078], [-4.616, 1.534, 7.079], [-4.615, -1.543, 7.078], [-7.693, 1.533, 7.08], [-1.551, 3.074, 8.163], [-4.61, 3.075, 8.169], [-4.617, -3.081, 8.174], [-1.545, -0.006, 8.179], [-7.688, -0.005, 8.179], [-4.619, -0.006, 8.178], [-6.174, -3.092, 9.241], [-6.142, 3.072, 9.25], [-3.075, 6.151, 9.257], [-3.077, 3.08, 9.268], [-6.148, -0.014, 9.276], [-3.088, -0.003, 9.27], [-6.171, -4.617, 10.334], [-6.135, 1.538, 10.353], [-6.178, -1.57, 10.356], [-3.073, 4.625, 10.356], [-3.071, -1.545, 10.357], [-3.079, 1.53, 10.368], [-4.622, -1.832, 11.38], [-4.624, -4.563, 11.403], [-4.605, 1.634, 11.462], [-1.528, 1.54, 11.461], [-1.531, -1.456, 11.46], [-7.706, -1.555, 11.492], [-7.738, 0.072, 13.233], [-1.575, 3.051, 13.241], [-4.531, 3.201, 13.234], [-1.432, 0.062, 13.28], [-5.075, -0.182, 13.451], [-4.036, -3.191, 13.773], [-3.197, 1.5, 14.976], [-6.112, -4.676, 15.316], [-7.643, -1.572, 15.506], [-4.544, 4.673, 15.539], [-4.789, -0.775, 16.801], [-6.352, 1.947, 17.039], [-3.086, 2.755, 17.804], [-7.171, -1.665, 18.168], [-2.448, -1.806, 18.019], [-3.272, 6.154, 18.203], [-4.946, -2.882, 19.277], [-3.285, 0.354, 19.581], [-6.362, 0.41, 19.702], [-7.914, -2.355, 20.731], [-4.833, 3.844, 20.632], [-6.418, -5.035, 21.267], [-4.814, -1.694, 22.155], [-2.54, -0.121, 22.172], [-7.216, -0.181, 22.227], [-4.97, 1.437, 22.434]]}, "structure_relaxed_in_r2scan": {"lattice_angstrom": [[-3.079, 6.157, 0.0], [-6.157, -6.157, 0.0], [2.872, 3.05, 38.785]], "species": ["Sn", "Sn", "Sn", "Sn", "Sn", "Sn", "Sn", "Pt", "Pt", "Pt", "Si", "Si", "Si", "Si", "Si", "Si", "C", "C", "C", "C", "C", "C", "Si", "Si", "Si", "Si", "Si", "Si", "C", "C", "C", "C", "C", "C", "Si", "Si", "Si", "Si", "Si", "Si", "C", "C", "C", "C", "C", "C", "Si", "Si", "Si", "Si", "Si", "Si", "C", "C", "C", "C", "C", "C", "Si", "Si", "Si", "Si", "Si", "Si", "C", "C", "C", "C", "C", "C", "Si", "Si", "Si", "Si", "Si", "Si", "C", "C", "C", "C", "C", "C", "Si", "Si", "Si", "Si", "Si", "Si", "C", "C", "C", "C", "C", "C", "Si", "Si", "Si", "Si", "Si", "Si", "C", "C", "C", "C", "C", "C", "Si", "Si", "Si", "Si", "Si", "Si", "C", "C", "C", "C", "C", "C", "Si", "Si", "Si", "Si", "Si", "Si", "C", "C", "C", "C", "C", "C", "Si", "Si", "Si", "Si", "Si", "Si", "Pt", "Pt", "Pt", "Pt", "Sn", "Sn", "Sn", "Sn", "Sn", "Sn", "Sn", "Sn", "Sn", "Pt", "Pt", "Sn", "Sn", "Sn", "Sn", "Sn", "Sn", "Sn", "Sn", "Pt", "Pt", "Sn"], "cartesian_positions_angstrom": [[-6.238, 1.698, -15.333], [-4.98, -1.43, -14.537], [-2.345, -0.048, -14.271], [-3.951, 3.318, -13.79], [-8.248, -0.441, -13.663], [-6.455, -4.011, -12.682], [-6.14, 1.553, -12.222], [-6.245, -1.393, -12.15], [-2.879, 1.425, -12.135], [-2.991, -1.692, -12.138], [-4.396, 4.596, -10.412], [-4.617, -1.535, -10.421], [-7.93, -1.523, -10.4], [-4.923, -4.587, -10.305], [-4.392, 1.522, -10.307], [-1.482, 1.528, -10.24], [-7.739, 0.011, -9.271], [-4.647, -3.045, -9.272], [-4.584, 3.071, -9.265], [-4.595, -0.023, -9.272], [-7.711, -3.045, -9.237], [-1.52, -0.045, -9.234], [-6.167, 0.011, -8.211], [-6.153, 3.073, -8.211], [-6.172, -3.038, -8.164], [-3.067, -0.032, -8.169], [-3.075, 3.076, -8.143], [-3.084, 6.154, -8.137], [-6.159, 1.541, -7.106], [-6.163, -1.512, -7.08], [-3.077, -1.56, -7.084], [-6.163, -4.6, -7.077], [-3.075, 1.522, -7.076], [-3.077, 4.614, -7.053], [-4.622, 1.534, -6.0], [-4.616, -4.61, -6.0], [-4.619, -1.536, -5.996], [-1.54, 1.54, -5.985], [-4.622, 4.611, -5.984], [-7.694, -1.532, -5.981], [-4.62, 3.071, -4.899], [-1.54, -0.003, -4.896], [-1.538, 3.081, -4.895], [-7.696, 0.009, -4.898], [-4.618, -3.075, -4.902], [-4.618, -0.001, -4.901], [-3.079, 0.0, -3.81], [-3.079, 3.079, -3.81], [0.0, 0.0, -3.81], [-6.157, -3.079, -3.81], [-6.157, 0.0, -3.81], [-3.079, -3.079, -3.81], [-3.079, 1.539, -2.721], [-3.079, 4.618, -2.721], [-6.157, -4.618, -2.721], [-6.157, -1.539, -2.721], [-6.157, 1.539, -2.721], [-3.079, -1.539, -2.721], [-4.618, 4.618, -1.633], [-1.539, 1.539, -1.633], [-7.696, -1.539, -1.633], [-7.696, 1.539, -1.633], [-4.618, -1.539, -1.633], [-4.618, 1.539, -1.633], [-1.539, 0.0, -0.544], [-1.539, 3.079, -0.544], [-7.696, 0.0, -0.544], [-4.618, -3.079, -0.544], [-4.618, 0.0, -0.544], [-4.618, 3.079, -0.544], [-3.079, 3.079, 0.544], [-3.079, 6.157, 0.544], [-6.157, -3.079, 0.544], [-6.157, 0.0, 0.544], [-3.079, -3.079, 0.544], [-3.079, 0.0, 0.544], [-3.079, 4.618, 1.633], [-6.157, -4.618, 1.633], [-6.157, -1.539, 1.633], [-6.157, 1.539, 1.633], [-3.079, -1.539, 1.633], [-3.079, 1.539, 1.633], [-1.539, 1.539, 2.721], [-7.696, -1.539, 2.721], [-7.696, 1.539, 2.721], [-4.618, -1.539, 2.721], [-4.618, 1.539, 2.721], [-1.539, -1.539, 2.721], [-1.539, 3.079, 3.81], [-7.696, 0.0, 3.81], [-4.618, -3.079, 3.81], [-4.618, 0.0, 3.81], [-4.618, 3.079, 3.81], [-1.539, 0.0, 3.81], [0.0, 0.0, 4.898], [-6.157, -3.08, 4.9], [-6.157, -0.001, 4.898], [-6.157, 3.077, 4.898], [-3.079, -0.003, 4.897], [-3.079, 3.078, 4.899], [-3.08, 1.535, 5.986], [-3.079, 4.62, 5.987], [-3.078, -1.542, 5.988], [-6.156, 1.537, 5.99], [-6.156, -1.539, 5.989], [-6.156, -4.621, 5.992], [-7.698, -1.539, 7.074], [-1.544, 1.533, 7.075], [-1.538, -1.538, 7.076], [-4.615, 1.536, 7.076], [-4.616, -1.54, 7.075], [-7.693, 1.535, 7.08], [-1.549, 3.076, 8.155], [-4.609, 3.078, 8.161], [-4.617, -3.078, 8.165], [-1.544, -0.003, 8.174], [-7.691, -0.005, 8.175], [-4.615, -0.004, 8.171], [-6.175, -3.088, 9.234], [-6.143, 3.079, 9.24], [-3.079, 6.152, 9.259], [-3.076, 3.085, 9.264], [-6.145, -0.012, 9.265], [-3.086, 0.003, 9.27], [-6.175, -4.61, 10.324], [-6.138, 1.541, 10.329], [-6.18, -1.566, 10.345], [-3.078, 4.623, 10.35], [-3.065, -1.545, 10.349], [-3.068, 1.539, 10.36], [-4.621, -1.778, 11.358], [-4.622, -4.602, 11.364], [-4.608, 1.664, 11.42], [-1.527, 1.552, 11.475], [-1.529, -1.473, 11.461], [-7.714, -1.561, 11.473], [-7.734, 0.073, 13.195], [-1.59, 3.086, 13.258], [-4.611, 3.158, 13.236], [-1.445, 0.047, 13.276], [-5.057, -0.104, 13.437], [-4.149, -3.187, 13.706], [-3.164, 1.569, 15.0], [-6.082, -4.709, 15.35], [-7.649, -1.514, 15.485], [-4.69, 4.638, 15.518], [-4.763, -0.812, 16.793], [-6.385, 1.936, 17.092], [-3.07, 2.744, 17.831], [-7.174, -1.665, 18.147], [-2.404, -1.826, 18.081], [-3.312, 6.133, 18.218], [-4.987, -2.872, 19.31], [-3.272, 0.37, 19.597], [-6.31, 0.363, 19.715], [-7.941, -2.314, 20.741], [-4.821, 3.876, 20.682], [-6.363, -5.046, 21.286], [-4.764, -1.688, 22.142], [-2.506, -0.092, 22.211], [-7.164, -0.168, 22.237], [-4.917, 1.449, 22.436]]}}, {"contact_face": "(110)", "contact_strains_percent": [7.0, 4.3], "area_angstrom2": 47.4, "formula": "C45Pt8Si50Sn18", "electron_barrier_eV": 0.71, "hole_barrier_eV": 1.51, "interface_energy_J_per_m2": 1.18, "k_mesh": [4, 4, 1], "largest_force_eV_per_angstrom": 0.108, "relaxation_settled": true, "thickest_mixed_layer_angstrom": 0.0, "contact_atoms": 26, "contact_atoms_over_3.6_angstrom_from_the_semiconductors": 16, "structure_from_the_learned_potential": {"lattice_angstrom": [[3.079, 6.157, 0.0], [-6.157, 3.079, 0.0], [2.903, -1.561, 34.819]], "species": ["Sn", "Pt", "Sn", "Sn", "Sn", "Sn", "Pt", "Pt", "Sn", "Si", "Si", "Si", "Si", "Si", "C", "C", "C", "C", "C", "Si", "Si", "Si", "Si", "Si", "C", "C", "C", "C", "C", "Si", "Si", "Si", "Si", "Si", "C", "C", "C", "C", "C", "Si", "Si", "Si", "Si", "Si", "C", "C", "C", "C", "C", "Si", "Si", "Si", "Si", "Si", "C", "C", "C", "C", "C", "Si", "Si", "Si", "Si", "Si", "C", "C", "C", "C", "C", "Si", "Si", "Si", "Si", "Si", "C", "C", "C", "C", "C", "Si", "Si", "Si", "Si", "Si", "C", "C", "C", "C", "C", "Si", "Si", "Si", "Si", "Si", "C", "C", "C", "C", "C", "Si", "Si", "Si", "Si", "Si", "Sn", "Pt", "Pt", "Pt", "Sn", "Sn", "Sn", "Sn", "Pt", "Sn", "Sn", "Sn", "Sn", "Pt", "Sn", "Sn", "Sn"], "cartesian_positions_angstrom": [[-5.361, 4.579, -15.424], [-0.124, 4.68, -15.283], [-2.591, 3.359, -14.754], [-1.547, 6.7, -14.146], [1.858, 6.408, -13.437], [0.491, 3.454, -12.951], [-3.052, 1.775, -12.2], [-3.17, 7.46, -12.11], [-3.069, 4.581, -12.088], [-1.521, 7.706, -10.399], [-1.396, 1.568, -10.398], [-5.02, 4.604, -10.332], [1.396, 4.609, -10.321], [-1.15, 4.627, -10.32], [-1.499, 6.177, -9.273], [1.536, 6.176, -9.268], [-4.654, 3.07, -9.267], [-1.512, 3.094, -9.254], [1.508, 3.057, -9.247], [-3.074, 6.142, -8.212], [-3.083, 3.102, -8.21], [3.065, 6.141, -8.164], [0.015, 6.189, -8.162], [-0.004, 3.079, -8.13], [-3.078, 4.623, -7.097], [-3.083, 7.678, -7.092], [-3.076, 1.567, -7.088], [0.002, 4.637, -7.071], [-0.005, 1.528, -7.066], [-1.54, 7.699, -5.998], [-4.615, 4.616, -5.991], [-1.543, 4.624, -5.992], [1.542, 4.616, -5.988], [-1.543, 1.545, -5.984], [-4.618, 3.077, -4.901], [1.54, 3.078, -4.899], [1.539, 6.158, -4.899], [-1.54, 3.084, -4.898], [-1.54, 6.162, -4.902], [0.0, 6.157, -3.81], [-3.079, 3.079, -3.81], [-3.079, 6.157, -3.81], [0.0, 0.0, -3.81], [0.0, 3.079, -3.81], [-3.079, 1.539, -2.721], [-3.079, 4.618, -2.721], [-3.079, 7.696, -2.721], [0.0, 1.539, -2.721], [0.0, 4.618, -2.721], [1.539, 4.618, -1.633], [-1.539, 1.539, -1.633], [-1.539, 4.618, -1.633], [-1.539, 7.696, -1.633], [-4.618, 4.618, -1.633], [1.539, 6.157, -0.544], [-1.539, 3.079, -0.544], [-1.539, 6.157, -0.544], [-4.618, 3.079, -0.544], [1.539, 3.079, -0.544], [-3.079, 6.157, 0.544], [0.0, 0.0, 0.544], [0.0, 3.079, 0.544], [0.0, 6.157, 0.544], [-3.079, 3.079, 0.544], [-3.079, 7.696, 1.633], [0.0, 1.539, 1.633], [0.0, 4.618, 1.633], [-3.079, 1.539, 1.633], [-3.079, 4.618, 1.633], [-1.539, 4.618, 2.721], [-1.539, 7.696, 2.721], [-4.618, 4.618, 2.721], [1.539, 4.618, 2.721], [-1.539, 1.539, 2.721], [-1.539, 6.157, 3.81], [-4.618, 3.079, 3.81], [1.539, 3.079, 3.81], [1.539, 6.157, 3.81], [-1.539, 3.079, 3.81], [0.002, 3.081, 4.904], [-0.002, 6.153, 4.9], [-3.078, 3.078, 4.901], [-3.081, 6.152, 4.898], [0.003, -0.0, 4.895], [-3.091, 7.692, 5.978], [0.021, 1.538, 5.989], [-3.076, 1.536, 5.988], [-3.076, 4.616, 6.001], [-0.014, 4.62, 6.006], [-1.557, 7.683, 7.06], [-1.516, 1.532, 7.063], [1.534, 4.63, 7.081], [-4.601, 4.613, 7.102], [-1.554, 4.611, 7.114], [-4.622, 3.05, 8.16], [1.541, 3.098, 8.178], [1.552, 6.17, 8.166], [-1.53, 3.054, 8.181], [-1.554, 6.162, 8.188], [-3.081, 2.626, 9.191], [-3.084, 6.32, 9.281], [0.007, 3.12, 9.29], [0.007, 0.055, 9.276], [0.012, 6.303, 9.285], [-3.344, 4.4, 11.016], [0.024, 4.674, 11.055], [0.061, 1.627, 11.087], [-3.206, 7.841, 11.103], [-0.941, 6.932, 12.232], [-1.564, 3.128, 12.912], [1.757, 3.171, 13.17], [2.396, 6.318, 13.317], [-0.039, 5.033, 14.114], [-4.097, 3.31, 14.569], [-1.924, 6.553, 15.372], [1.297, 6.521, 16.09], [-0.687, 3.539, 16.385], [-3.454, 2.315, 16.998], [-4.048, 5.18, 17.112], [-2.876, 8.537, 18.1], [-0.805, 5.915, 18.537]]}, "structure_relaxed_in_r2scan": {"lattice_angstrom": [[3.079, 6.157, 0.0], [-6.157, 3.079, 0.0], [2.994, -1.604, 34.967]], "species": ["Sn", "Pt", "Sn", "Sn", "Sn", "Sn", "Pt", "Pt", "Sn", "Si", "Si", "Si", "Si", "Si", "C", "C", "C", "C", "C", "Si", "Si", "Si", "Si", "Si", "C", "C", "C", "C", "C", "Si", "Si", "Si", "Si", "Si", "C", "C", "C", "C", "C", "Si", "Si", "Si", "Si", "Si", "C", "C", "C", "C", "C", "Si", "Si", "Si", "Si", "Si", "C", "C", "C", "C", "C", "Si", "Si", "Si", "Si", "Si", "C", "C", "C", "C", "C", "Si", "Si", "Si", "Si", "Si", "C", "C", "C", "C", "C", "Si", "Si", "Si", "Si", "Si", "C", "C", "C", "C", "C", "Si", "Si", "Si", "Si", "Si", "C", "C", "C", "C", "C", "Si", "Si", "Si", "Si", "Si", "Sn", "Pt", "Pt", "Pt", "Sn", "Sn", "Sn", "Sn", "Pt", "Sn", "Sn", "Sn", "Sn", "Pt", "Sn", "Sn", "Sn"], "cartesian_positions_angstrom": [[-5.406, 4.692, -15.441], [-0.128, 4.645, -15.292], [-2.623, 3.319, -14.703], [-1.567, 6.696, -14.17], [1.849, 6.405, -13.529], [0.494, 3.52, -12.901], [-3.03, 1.691, -12.163], [-3.146, 7.497, -12.111], [-3.094, 4.579, -12.076], [-1.523, 7.697, -10.38], [-1.382, 1.549, -10.374], [-5.009, 4.59, -10.302], [1.411, 4.616, -10.31], [-1.158, 4.635, -10.309], [-1.496, 6.178, -9.265], [1.539, 6.17, -9.25], [-4.652, 3.053, -9.259], [-1.508, 3.09, -9.263], [1.511, 3.058, -9.246], [-3.073, 6.136, -8.206], [-3.076, 3.096, -8.208], [3.068, 6.128, -8.15], [0.015, 6.189, -8.15], [-0.0, 3.076, -8.127], [-3.075, 4.616, -7.096], [-3.083, 7.67, -7.082], [-3.072, 1.566, -7.081], [0.002, 4.631, -7.067], [-0.002, 1.524, -7.065], [-1.538, 7.698, -5.994], [-4.612, 4.613, -5.991], [-1.542, 4.622, -5.99], [1.542, 4.612, -5.983], [-1.54, 1.544, -5.981], [-4.617, 3.077, -4.901], [1.54, 3.073, -4.899], [1.539, 6.156, -4.899], [-1.539, 3.083, -4.898], [-1.54, 6.159, -4.902], [0.0, 6.157, -3.81], [-3.079, 3.079, -3.81], [-3.079, 6.157, -3.81], [0.0, 0.0, -3.81], [0.0, 3.079, -3.81], [-3.079, 1.539, -2.721], [-3.079, 4.618, -2.721], [-3.079, 7.696, -2.721], [0.0, 1.539, -2.721], [0.0, 4.618, -2.721], [1.539, 4.618, -1.633], [-1.539, 1.539, -1.633], [-1.539, 4.618, -1.633], [-1.539, 7.696, -1.633], [-4.618, 4.618, -1.633], [1.539, 6.157, -0.544], [-1.539, 3.079, -0.544], [-1.539, 6.157, -0.544], [-4.618, 3.079, -0.544], [1.539, 3.079, -0.544], [-3.079, 6.157, 0.544], [0.0, 0.0, 0.544], [0.0, 3.079, 0.544], [0.0, 6.157, 0.544], [-3.079, 3.079, 0.544], [-3.079, 7.696, 1.633], [0.0, 1.539, 1.633], [0.0, 4.618, 1.633], [-3.079, 1.539, 1.633], [-3.079, 4.618, 1.633], [-1.539, 4.618, 2.721], [-1.539, 7.696, 2.721], [-4.618, 4.618, 2.721], [1.539, 4.618, 2.721], [-1.539, 1.539, 2.721], [-1.539, 6.157, 3.81], [-4.618, 3.079, 3.81], [1.539, 3.079, 3.81], [1.539, 6.157, 3.81], [-1.539, 3.079, 3.81], [0.001, 3.083, 4.903], [-0.004, 6.156, 4.9], [-3.079, 3.08, 4.9], [-3.082, 6.153, 4.896], [0.002, 0.001, 4.892], [-3.095, 7.694, 5.969], [0.022, 1.539, 5.984], [-3.078, 1.54, 5.988], [-3.078, 4.618, 5.997], [-0.018, 4.622, 6.001], [-1.566, 7.691, 7.05], [-1.513, 1.532, 7.054], [1.53, 4.631, 7.072], [-4.6, 4.62, 7.098], [-1.561, 4.616, 7.11], [-4.63, 3.056, 8.152], [1.533, 3.11, 8.173], [1.557, 6.164, 8.152], [-1.529, 3.052, 8.171], [-1.564, 6.17, 8.173], [-3.084, 2.609, 9.168], [-3.091, 6.336, 9.268], [-0.0, 3.117, 9.263], [0.0, 0.065, 9.261], [0.002, 6.308, 9.243], [-3.313, 4.394, 10.953], [-0.026, 4.679, 11.047], [0.083, 1.664, 11.091], [-3.197, 7.877, 11.114], [-0.935, 6.953, 12.186], [-1.594, 3.16, 12.905], [1.683, 3.172, 13.0], [2.36, 6.308, 13.27], [-0.037, 5.057, 14.103], [-4.121, 3.287, 14.67], [-1.895, 6.577, 15.464], [1.327, 6.488, 16.106], [-0.67, 3.549, 16.407], [-3.389, 2.282, 17.125], [-3.963, 5.145, 17.177], [-2.846, 8.503, 18.176], [-0.721, 5.896, 18.577]]}}, {"contact_face": "(010)", "contact_strains_percent": [7.0, 6.4], "area_angstrom2": 47.4, "formula": "C45Pt11Si50Sn24", "electron_barrier_eV": 0.69, "hole_barrier_eV": 1.54, "interface_energy_J_per_m2": 1.21, "k_mesh": [4, 4, 1], "largest_force_eV_per_angstrom": 0.109, "relaxation_settled": true, "thickest_mixed_layer_angstrom": 0.0, "contact_atoms": 35, "contact_atoms_over_3.6_angstrom_from_the_semiconductors": 22, "structure_from_the_learned_potential": {"lattice_angstrom": [[3.079, 6.157, 0.0], [-6.157, 3.079, 0.0], [-1.192, -1.359, 39.97]], "species": ["Sn", "Sn", "Sn", "Sn", "Pt", "Pt", "Pt", "Si", "Si", "Si", "Si", "Si", "C", "C", "C", "C", "C", "Si", "Si", "Si", "Si", "Si", "C", "C", "C", "C", "C", "Si", "Si", "Si", "Si", "Si", "C", "C", "C", "C", "C", "Si", "Si", "Si", "Si", "Si", "C", "C", "C", "C", "C", "Si", "Si", "Si", "Si", "Si", "C", "C", "C", "C", "C", "Si", "Si", "Si", "Si", "Si", "C", "C", "C", "C", "C", "Si", "Si", "Si", "Si", "Si", "C", "C", "C", "C", "C", "Si", "Si", "Si", "Si", "Si", "C", "C", "C", "C", "C", "Si", "Si", "Si", "Si", "Si", "C", "C", "C", "C", "C", "Si", "Si", "Si", "Si", "Si", "Pt", "Pt", "Pt", "Pt", "Sn", "Sn", "Sn", "Sn", "Sn", "Sn", "Sn", "Sn", "Pt", "Pt", "Sn", "Sn", "Sn", "Sn", "Sn", "Sn", "Sn", "Sn", "Pt", "Pt", "Sn", "Sn", "Sn", "Sn"], "cartesian_positions_angstrom": [[-4.548, 6.151, -13.932], [-1.936, 2.975, -13.686], [-0.858, 6.702, -13.385], [-0.165, 1.048, -12.334], [0.045, 4.497, -12.18], [-2.898, 4.855, -12.132], [-3.065, 7.65, -12.082], [-4.488, 4.642, -10.4], [-1.356, 7.704, -10.377], [-1.892, 1.532, -10.34], [1.521, 4.629, -10.346], [-1.47, 4.618, -10.332], [-4.6, 3.109, -9.284], [-4.62, 6.154, -9.269], [-1.552, 3.074, -9.263], [-1.52, 6.163, -9.247], [1.51, 6.158, -9.247], [0.001, 0.017, -8.203], [-0.006, 3.063, -8.184], [-3.07, 6.167, -8.178], [-3.081, 3.1, -8.161], [-0.004, 6.15, -8.142], [-3.077, 7.71, -7.099], [0.0, 1.537, -7.087], [-0.004, 4.602, -7.079], [-3.078, 4.633, -7.076], [-3.082, 1.549, -7.075], [1.542, 4.618, -5.996], [-1.544, 7.703, -5.991], [-4.619, 4.622, -5.99], [-1.539, 1.541, -5.99], [-1.54, 4.617, -5.986], [-4.619, 3.082, -4.9], [1.54, 3.082, -4.901], [1.539, 6.157, -4.903], [-1.539, 3.078, -4.898], [-1.54, 6.16, -4.902], [0.0, 6.157, -3.81], [-3.079, 3.079, -3.81], [-3.079, 6.157, -3.81], [0.0, 0.0, -3.81], [0.0, 3.079, -3.81], [-3.079, 1.539, -2.721], [-3.079, 4.618, -2.721], [-3.079, 7.696, -2.721], [0.0, 1.539, -2.721], [0.0, 4.618, -2.721], [1.539, 4.618, -1.633], [-1.539, 1.539, -1.633], [-1.539, 4.618, -1.633], [-1.539, 7.696, -1.633], [-4.618, 4.618, -1.633], [1.539, 6.157, -0.544], [-1.539, 3.079, -0.544], [-1.539, 6.157, -0.544], [-4.618, 3.079, -0.544], [1.539, 3.079, -0.544], [-3.079, 6.157, 0.544], [0.0, 0.0, 0.544], [0.0, 3.079, 0.544], [0.0, 6.157, 0.544], [-3.079, 3.079, 0.544], [-3.079, 7.696, 1.633], [0.0, 1.539, 1.633], [0.0, 4.618, 1.633], [-3.079, 1.539, 1.633], [-3.079, 4.618, 1.633], [-1.539, 4.618, 2.721], [-1.539, 7.696, 2.721], [-4.618, 4.618, 2.721], [1.539, 4.618, 2.721], [-1.539, 1.539, 2.721], [-1.539, 6.157, 3.81], [-4.618, 3.079, 3.81], [1.539, 3.079, 3.81], [1.539, 6.157, 3.81], [-1.539, 3.079, 3.81], [-0.004, 3.078, 4.9], [0.002, 6.151, 4.903], [-3.078, 3.07, 4.902], [-3.078, 6.16, 4.888], [0.002, 0.004, 4.906], [-3.086, 4.624, 5.971], [-3.071, 7.69, 5.984], [0.004, 4.609, 5.998], [0.009, 7.681, 6.004], [-0.016, 1.552, 6.005], [-1.56, 4.592, 7.062], [-4.618, 4.668, 7.065], [-1.533, 7.678, 7.077], [1.56, 4.62, 7.085], [-1.546, 1.512, 7.127], [-4.639, 3.119, 8.076], [-1.523, 6.104, 8.164], [-1.585, 3.062, 8.192], [-4.582, 6.2, 8.205], [1.558, 6.12, 8.232], [-3.17, 3.138, 9.226], [-0.019, 3.267, 9.27], [0.01, 5.794, 9.308], [-6.084, 3.091, 9.313], [-3.0, 6.204, 9.344], [-1.486, 7.796, 10.66], [-3.494, 4.596, 11.006], [-0.135, 1.674, 11.015], [0.678, 6.07, 11.59], [-2.344, 2.508, 12.341], [1.119, 3.525, 12.468], [-1.739, 5.783, 12.58], [-2.972, 8.842, 12.763], [-4.535, 5.826, 15.367], [-0.902, 5.433, 15.437], [-3.46, 2.866, 15.274], [2.096, 6.381, 15.474], [-2.485, 7.416, 16.724], [-0.938, 2.812, 16.686], [1.117, 4.384, 18.029], [-2.518, 4.816, 18.037], [-5.504, 3.849, 18.057], [0.059, 7.43, 18.026], [-1.428, 4.313, 20.886], [-3.949, 6.918, 20.871], [-0.422, 1.289, 20.931], [-0.975, 7.896, 20.911], [0.596, 5.881, 22.249], [-4.01, 4.328, 22.186], [-2.013, 5.926, 23.553], [0.579, 3.336, 23.486], [-2.405, 2.311, 23.492], [-2.95, 8.972, 23.619]]}, "structure_relaxed_in_r2scan": {"lattice_angstrom": [[3.079, 6.157, 0.0], [-6.157, 3.079, 0.0], [-1.148, -1.406, 40.029]], "species": ["Sn", "Sn", "Sn", "Sn", "Pt", "Pt", "Pt", "Si", "Si", "Si", "Si", "Si", "C", "C", "C", "C", "C", "Si", "Si", "Si", "Si", "Si", "C", "C", "C", "C", "C", "Si", "Si", "Si", "Si", "Si", "C", "C", "C", "C", "C", "Si", "Si", "Si", "Si", "Si", "C", "C", "C", "C", "C", "Si", "Si", "Si", "Si", "Si", "C", "C", "C", "C", "C", "Si", "Si", "Si", "Si", "Si", "C", "C", "C", "C", "C", "Si", "Si", "Si", "Si", "Si", "C", "C", "C", "C", "C", "Si", "Si", "Si", "Si", "Si", "C", "C", "C", "C", "C", "Si", "Si", "Si", "Si", "Si", "C", "C", "C", "C", "C", "Si", "Si", "Si", "Si", "Si", "Pt", "Pt", "Pt", "Pt", "Sn", "Sn", "Sn", "Sn", "Sn", "Sn", "Sn", "Sn", "Pt", "Pt", "Sn", "Sn", "Sn", "Sn", "Sn", "Sn", "Sn", "Sn", "Pt", "Pt", "Sn", "Sn", "Sn", "Sn"], "cartesian_positions_angstrom": [[-4.48, 6.234, -13.983], [-1.895, 2.972, -13.66], [-0.829, 6.63, -13.37], [-0.108, 1.039, -12.295], [0.056, 4.409, -12.206], [-3.03, 4.812, -12.12], [-3.001, 7.619, -12.055], [-4.495, 4.634, -10.325], [-1.347, 7.713, -10.343], [-1.892, 1.534, -10.309], [1.511, 4.634, -10.356], [-1.478, 4.615, -10.364], [-4.602, 3.102, -9.257], [-4.618, 6.168, -9.259], [-1.553, 3.082, -9.266], [-1.52, 6.152, -9.258], [1.509, 6.152, -9.248], [-0.007, 0.013, -8.195], [-0.009, 3.067, -8.181], [-3.064, 6.168, -8.18], [-3.075, 3.099, -8.149], [-0.006, 6.142, -8.142], [-3.076, 7.707, -7.094], [-0.003, 1.538, -7.086], [-0.007, 4.602, -7.071], [-3.076, 4.634, -7.072], [-3.08, 1.544, -7.074], [1.541, 4.616, -5.994], [-1.542, 7.702, -5.99], [-4.62, 4.623, -5.991], [-1.54, 1.539, -5.988], [-1.54, 4.618, -5.981], [-4.619, 3.083, -4.901], [1.54, 3.08, -4.9], [1.54, 6.155, -4.902], [-1.54, 3.077, -4.896], [-1.54, 6.161, -4.899], [0.0, 6.157, -3.81], [-3.079, 3.079, -3.81], [-3.079, 6.157, -3.81], [0.0, 0.0, -3.81], [0.0, 3.079, -3.81], [-3.079, 1.539, -2.721], [-3.079, 4.618, -2.721], [-3.079, 7.696, -2.721], [0.0, 1.539, -2.721], [0.0, 4.618, -2.721], [1.539, 4.618, -1.633], [-1.539, 1.539, -1.633], [-1.539, 4.618, -1.633], [-1.539, 7.696, -1.633], [-4.618, 4.618, -1.633], [1.539, 6.157, -0.544], [-1.539, 3.079, -0.544], [-1.539, 6.157, -0.544], [-4.618, 3.079, -0.544], [1.539, 3.079, -0.544], [-3.079, 6.157, 0.544], [0.0, 0.0, 0.544], [0.0, 3.079, 0.544], [0.0, 6.157, 0.544], [-3.079, 3.079, 0.544], [-3.079, 7.696, 1.633], [0.0, 1.539, 1.633], [0.0, 4.618, 1.633], [-3.079, 1.539, 1.633], [-3.079, 4.618, 1.633], [-1.539, 4.618, 2.721], [-1.539, 7.696, 2.721], [-4.618, 4.618, 2.721], [1.539, 4.618, 2.721], [-1.539, 1.539, 2.721], [-1.539, 6.157, 3.81], [-4.618, 3.079, 3.81], [1.539, 3.079, 3.81], [1.539, 6.157, 3.81], [-1.539, 3.079, 3.81], [-0.004, 3.081, 4.899], [0.001, 6.152, 4.903], [-3.079, 3.073, 4.901], [-3.078, 6.163, 4.887], [0.002, 0.009, 4.906], [-3.088, 4.628, 5.966], [-3.073, 7.697, 5.979], [0.002, 4.609, 5.995], [0.013, 7.684, 5.999], [-0.015, 1.559, 6.004], [-1.565, 4.599, 7.054], [-4.617, 4.671, 7.063], [-1.532, 7.685, 7.065], [1.559, 4.625, 7.08], [-1.543, 1.523, 7.126], [-4.638, 3.118, 8.068], [-1.526, 6.115, 8.144], [-1.588, 3.074, 8.192], [-4.588, 6.206, 8.199], [1.562, 6.129, 8.227], [-3.174, 3.137, 9.221], [-0.024, 3.283, 9.264], [0.002, 5.832, 9.29], [-6.084, 3.087, 9.295], [-3.002, 6.207, 9.315], [-1.472, 7.78, 10.645], [-3.518, 4.616, 10.983], [-0.145, 1.663, 10.992], [0.703, 6.04, 11.586], [-2.344, 2.509, 12.304], [1.129, 3.463, 12.51], [-1.738, 5.72, 12.538], [-2.922, 8.839, 12.725], [-4.543, 5.821, 15.365], [-0.92, 5.416, 15.405], [-3.489, 2.843, 15.237], [2.051, 6.348, 15.403], [-2.477, 7.402, 16.756], [-0.94, 2.804, 16.692], [1.108, 4.392, 18.061], [-2.517, 4.807, 18.079], [-5.503, 3.856, 18.041], [0.068, 7.427, 18.04], [-1.413, 4.283, 20.866], [-3.967, 6.935, 20.865], [-0.392, 1.309, 20.937], [-0.966, 7.88, 20.906], [0.598, 5.878, 22.217], [-3.981, 4.319, 22.179], [-2.009, 5.884, 23.63], [0.591, 3.34, 23.53], [-2.39, 2.261, 23.533], [-2.954, 8.975, 23.719]]}}], "notes_on_the_results": {"notes": ["the search could add or remove atoms at the chemical potentials given, as if from a reservoir, and the interface energy includes what that gained; had the two crystals been their only source, with pure elements left over, the same cells would give 1.98 J/m², or less if those elements reacted in turn"]}, "run_times": ["structure search with the learned potential PET-MAD, 7 runs (105 to 175 atoms): 538 to 1,262 s each on 16 vCPUs (AMD EPYC).", "r²SCAN relaxation in our DFT code, 3 runs (121 to 149 atoms): 77 to 130 s each on 16 vCPUs (AMD EPYC, Intel Xeon).", "r²SCAN single point in our DFT code (149 atoms): 555 s on 16 vCPUs (AMD EPYC).", "r²SCAN single point in our DFT code, 2 runs (121 to 130 atoms): 111 to 237 s each on 16 vCPUs (Intel Xeon).", "structure search with the learned potential PET-MAD (162 atoms): 941 s on 16 vCPUs (AMD EPYC).", "r²SCAN relaxation of a contact's cell in our DFT code (162 atoms): 163 s on 16 vCPUs (Intel Xeon).", "r²SCAN single point of a contact's cell in our DFT code (162 atoms): 122 s on 16 vCPUs (AMD EPYC).", "r²SCAN single point of the bulk semiconductor in our DFT code (2 atoms): 4 s on 16 vCPUs (AMD EPYC).", "r²SCAN single points of the bulk references in our DFT code, 4 runs (2 to 10 atoms): 4 to 40 s each on 8 vCPUs (AMD EPYC, Intel Xeon).", "r²SCAN single points of the bulk references in our DFT code, 2 runs (1 to 2 atoms): 3 to 4 s each on 16 vCPUs (AMD EPYC)."]}